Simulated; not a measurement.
{"formula": "YGaO3", "space_group": "Pnma", "property": "phonon spectrum", "method": {"name": "harmonic phonons by finite displacements in r²SCAN", "program": "The DFT code for the forces and phonopy 4.13 for the interpolation, with our own scripts for the force constants and sums", "known_error": "In our tests of r²SCAN on insulators without moments, the highest optical frequency at Γ, without any longitudinal shift, was typically 1.3% from the measured one (91 crystals) and the entropy at 298 K 1.2% (62), with nine in ten within about 6 and 4%, but one soft polar mode was 30% too low."}, "notes": ["The force constants are from frozen waves at 8 distinct wavevectors, on a superlattice that is at least 10 Å across.", "The LO–TO splitting is from Born charges and ε∞ found by perturbation theory with r²SCAN.", "The sums over the modes are given whether or not the crystal survives to each temperature, and leave out anharmonicity and thermal expansion.", "An instability between the calculated wavevectors could be missed, as could a weak one to a uniform strain.", "The Debye temperature is that of a Debye spectrum with the same mean frequency, and can lie far from the usual one, which rests on the sound waves.", "The dispersion's lines are in the reciprocal axes of the conventional cell, and run from Γ up to the wave that doubles the primitive cell. A point with * is interpolated, which is least sure for the lowest branches, and can make a real mode imaginary. At ζ = 0 the longitudinal modes have their shift for that direction.", "Wavevectors q are in the reciprocal axes of the conventional cell.", "The remaining notes are on the crystal's structure and ground state.", "The gap in r²SCAN is typically 20 to 30% too narrow, by our tests."], "structure": {"cell": {"a": 5.536, "b": 7.545, "c": 5.256}, "sites": [["Y", "4c", 0.0671, 0.25, 0.4821], ["Ga", "4a", 0, 0, 0], ["O", "4c", 0.4651, 0.25, 0.6057], ["O", "8d", 0.197, 0.5543, 0.6952]], "relaxed_in": "r²SCAN", "starting_structure": "a calculated one from the Materials Cloud three-dimensional crystals database, as copied in the data set Massive Atomic Diversity"}, "values": {"has_imaginary_modes": false, "highest_frequency_cm-1": 676, "optical_frequencies_at_gamma_cm-1": [109, 134, 145, 149, 150, 164, 172, 172, 184, 186, 194, 195, 200, 211, 218, 245, 249, 253, 263, 269, 279, 290, 297, 297, 310, 314, 319, 335, 339, 346, 351, 358, 368, 371, 376, 388, 394, 399, 401, 421, 425, 457, 491, 509, 509, 527, 536, 537, 551, 554, 569, 570, 582, 597, 637, 650, 676], "frequencies_at_zone_boundary_cm-1": {"q = (0, 1/2, 0)": [83, 83, 94, 94, 128, 128, 153, 153, 157, 157, 172, 172, 191, 191, 192, 192, 226, 226, 241, 241, 265, 265, 269, 269, 301, 301, 316, 316, 320, 320, 334, 334, 338, 338, 357, 357, 390, 390, 406, 406, 411, 411, 476, 476, 477, 477, 500, 500, 541, 541, 545, 545, 561, 561, 578, 578, 649, 649, 669, 669], "q = (1/2, 0, 1/2)": [94, 94, 106, 106, 132, 132, 141, 141, 144, 144, 165, 165, 189, 189, 194, 194, 211, 211, 242, 242, 265, 265, 268, 268, 273, 273, 306, 306, 339, 339, 342, 342, 348, 348, 398, 398, 405, 405, 415, 415, 431, 431, 440, 440, 450, 450, 517, 517, 549, 549, 554, 554, 578, 578, 587, 587, 635, 635, 657, 657], "q = (1/2, 0, 0)": [96, 96, 112, 112, 134, 134, 139, 139, 165, 165, 166, 166, 170, 170, 209, 209, 231, 231, 246, 246, 254, 254, 259, 259, 287, 287, 297, 297, 334, 334, 334, 334, 352, 352, 363, 363, 378, 378, 417, 417, 450, 450, 465, 465, 488, 488, 494, 494, 541, 541, 545, 545, 573, 573, 574, 574, 655, 655, 663, 663], "q = (1/2, 1/2, 0)": [99, 99, 99, 99, 125, 125, 125, 125, 158, 158, 158, 158, 224, 224, 224, 224, 240, 240, 240, 240, 256, 256, 256, 256, 280, 280, 280, 280, 327, 327, 327, 327, 358, 358, 358, 358, 410, 410, 410, 410, 445, 445, 445, 445, 515, 515, 515, 515, 526, 526, 526, 526, 560, 560, 560, 560, 667, 667, 667, 667], "q = (0, 0, 1/2)": [102, 102, 108, 108, 110, 110, 135, 135, 154, 154, 176, 176, 192, 192, 210, 210, 227, 227, 248, 248, 257, 257, 267, 267, 281, 281, 306, 306, 321, 321, 330, 330, 356, 356, 378, 378, 391, 391, 410, 410, 418, 418, 450, 450, 462, 462, 492, 492, 518, 518, 568, 568, 571, 571, 587, 587, 653, 653, 670, 670], "q = (0, 1/2, 1/2)": [107, 107, 112, 112, 128, 128, 131, 131, 141, 141, 151, 151, 225, 225, 225, 225, 233, 233, 237, 237, 248, 248, 253, 253, 285, 285, 307, 307, 314, 314, 319, 319, 354, 354, 381, 381, 397, 397, 416, 416, 423, 423, 428, 428, 489, 489, 509, 509, 519, 519, 529, 529, 565, 565, 590, 590, 665, 665, 670, 670], "q = (1/2, 1/2, 1/2)": [110, 110, 110, 110, 124, 124, 124, 124, 158, 158, 158, 158, 187, 187, 187, 187, 247, 247, 247, 247, 256, 256, 256, 256, 292, 292, 292, 292, 339, 339, 339, 339, 364, 364, 364, 364, 406, 406, 406, 406, 441, 441, 441, 441, 495, 495, 495, 495, 548, 548, 548, 548, 568, 568, 568, 568, 657, 657, 657, 657]}, "dispersion_cm-1": {"(ζ, 0, 0)": {"ζ = 0": [0, 0, 0, 109, 134, 145, 149, 150, 164, 172, 172, 184, 186, 194, 195, 200, 211, 218, 249, 253, 255, 263, 269, 279, 290, 297, 297, 313, 314, 335, 339, 346, 351, 358, 368, 371, 376, 388, 394, 399, 401, 421, 425, 437, 491, 509, 509, 527, 534, 536, 537, 551, 569, 570, 582, 597, 637, 650, 665, 676], "ζ = 1/4*": [53, 67, 99, 115, 124, 144, 145, 149, 154, 156, 170, 181, 181, 191, 201, 207, 210, 215, 249, 250, 260, 264, 265, 274, 279, 291, 304, 311, 314, 333, 335, 344, 353, 354, 361, 374, 376, 386, 398, 418, 430, 433, 433, 452, 481, 492, 510, 520, 531, 532, 540, 564, 568, 573, 579, 583, 647, 651, 662, 673], "ζ = 1/2": [96, 96, 112, 112, 134, 134, 139, 139, 165, 165, 166, 166, 170, 170, 209, 209, 231, 231, 246, 246, 254, 254, 259, 259, 287, 287, 297, 297, 334, 334, 334, 334, 352, 352, 363, 363, 378, 378, 417, 417, 450, 450, 465, 465, 488, 488, 494, 494, 541, 541, 545, 545, 573, 573, 574, 574, 655, 655, 663, 663]}, "(0, ζ, 0)": {"ζ = 0": [0, 0, 0, 109, 134, 145, 149, 150, 165, 172, 172, 186, 194, 195, 200, 211, 211, 218, 245, 249, 253, 269, 279, 281, 290, 297, 310, 314, 319, 321, 335, 339, 346, 351, 358, 368, 376, 388, 394, 399, 401, 421, 425, 457, 491, 509, 509, 525, 527, 536, 551, 552, 554, 569, 570, 597, 637, 650, 659, 676], "ζ = 1/4*": [44, 50, 74, 108, 130, 132, 143, 151, 166, 168, 178, 181, 185, 197, 200, 205, 206, 229, 242, 246, 255, 269, 274, 281, 289, 299, 307, 320, 321, 326, 334, 334, 341, 342, 359, 368, 374, 394, 396, 402, 417, 419, 428, 462, 494, 496, 506, 521, 531, 535, 549, 552, 555, 567, 568, 592, 641, 657, 658, 675], "ζ = 1/2": [83, 83, 94, 94, 128, 128, 153, 153, 157, 157, 172, 172, 191, 191, 192, 192, 226, 226, 241, 241, 265, 265, 269, 269, 301, 301, 316, 316, 320, 320, 334, 334, 338, 338, 357, 357, 390, 390, 406, 406, 411, 411, 476, 476, 477, 477, 500, 500, 541, 541, 545, 545, 561, 561, 578, 578, 649, 649, 669, 669]}, "(0, 0, ζ)": {"ζ = 0": [0, 0, 0, 109, 134, 145, 149, 150, 164, 172, 172, 184, 186, 194, 195, 211, 212, 218, 245, 249, 263, 267, 269, 279, 297, 297, 310, 314, 319, 335, 338, 339, 351, 352, 358, 371, 376, 388, 389, 394, 399, 401, 425, 457, 491, 509, 509, 522, 536, 537, 551, 554, 569, 570, 582, 585, 637, 650, 660, 676], "ζ = 1/4*": [55, 61, 107, 119, 120, 134, 138, 147, 154, 155, 165, 177, 179, 186, 205, 208, 222, 233, 240, 255, 258, 265, 278, 285, 290, 292, 298, 306, 316, 326, 335, 339, 343, 366, 374, 375, 377, 386, 389, 404, 410, 428, 432, 441, 472, 480, 494, 512, 529, 549, 554, 561, 565, 577, 578, 587, 650, 654, 658, 675], "ζ = 1/2": [102, 102, 108, 108, 110, 110, 135, 135, 154, 154, 176, 176, 192, 192, 210, 210, 227, 227, 248, 248, 257, 257, 267, 267, 281, 281, 306, 306, 321, 321, 330, 330, 356, 356, 378, 378, 391, 391, 410, 410, 418, 418, 450, 450, 462, 462, 492, 492, 518, 518, 568, 568, 571, 571, 587, 587, 653, 653, 670, 670]}}, "density_of_states": {"bin_width_cm-1": 40, "percent_of_modes": [0, 1, 6, 9, 8, 6, 10, 7, 9, 6, 7, 5, 5, 7, 7, 0, 7]}, "mean_frequency_cm-1": 345, "mean_frequency_by_element_cm-1": {"Y": 187, "Ga": 239, "O": 434}, "debye_temperature_of_the_mean_frequency_K": 663, "widest_gap_cm-1": 38, "branch_groups": [{"branches": 56, "range_cm-1": [0, 597], "kinetic_energy_percent": {"O": 58, "Y": 21, "Ga": 21}}, {"branches": 4, "range_cm-1": [635, 676], "kinetic_energy_percent": {"O": 94}}], "zero_point_energy_meV_per_atom": 64.2, "vibrational_free_energy_meV_per_atom": {"50 K": 64, "100 K": 63, "200 K": 55, "298 K": 39, "600 K": -45, "1000 K": -213}, "vibrational_entropy_J_per_K_mol_atoms": {"50 K": 0.8, "100 K": 3.9, "200 K": 11.7, "298 K": 18.7, "600 K": 33.9, "1000 K": 46.1}, "isochoric_heat_capacity_J_per_K_mol_atoms": {"50 K": 2.2, "100 K": 7.3, "200 K": 15.4, "298 K": 19.5, "600 K": 23.3, "1000 K": 24.3}, "isochoric_specific_heat_at_298_K_J_per_g_K": 0.471, "mean_on_site_force_constant_N_per_m": {"Y": 231, "Ga": 276, "O": 195}, "rms_displacement_along_one_axis_at_298_K_Å": {"Y": 0.065, "Ga": 0.059, "O": 0.072}, "rms_displacement_along_one_axis_at_0_K_Å": {"Y": 0.035, "Ga": 0.035, "O": 0.053}, "rms_displacement_by_axis_at_298_K_Å": {"Y": {"a": 0.062, "b": 0.068, "c": 0.067}, "Ga": {"a": 0.061, "b": 0.058, "c": 0.06}, "O": {"a": 0.071, "b": 0.073, "c": 0.072}}}, "ground_state": {"method": "r²SCAN", "program": "dft", "energy_above_hull_meV_per_atom": 31, "magnetic_order": "none"}, "notes_on_the_results": {"notes": ["The optical frequencies at Γ are without the shift of the longitudinal modes, which takes none above the highest.", "The zone's boundary is listed only where a wave doubles the cell. The softest mode there has 48% of its kinetic energy on Y, 32% on Ga and 20% on O, and moves the atoms mostly along c."]}, "run_times": {"this_property": ["r²SCAN single point, 21 runs (20 atoms, 64 k-points): 19 to 29 s each on 4 vCPUs (AMD EPYC), summing to 9.1 min.", "r²SCAN single point, 60 runs (40 atoms, 32 k-points): 15 to 27 s each on 16 vCPUs (AMD EPYC), summing to 19 min.", "r²SCAN DFPT permittivity and Born charges with their ground state (20 atoms, 54 k-points, further k-points of its own for the field's response): 86 s on 4 vCPUs (Intel Xeon Platinum 8259CL).", "phonopy, phonon spectrum and thermal properties from given force constants (20 atoms): 7 s on 4 vCPUs (Intel Xeon).", "phonopy, phonon density of states from given force constants (20 atoms): 2 s on 4 vCPUs (Intel Xeon).", "phonopy, phonon dispersion from given force constants (20 atoms): 2 s on 4 vCPUs (Intel Xeon).", "Together these used 5.7 vCPU-hours."]}}